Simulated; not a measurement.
{"series": "Si2H6* → SiH3SiH2* + H* on IrSi(011)", "what_changes": "the layer that covers the face", "about": "These values are gathered from the members' own records, and the series may have further members that aren't given here. A pair of members is compared in the methods that have both. The methods disagree on it if two put it in opposite orders, each by more than any stated margin, and it's otherwise too close to tell if one is within that margin. Signs are counted likewise. A percentage is null where the mean size is within the margin. Agreement between methods doesn't show that they're right.", "quantities": [{"quantity": "the top above the free molecule, in eV", "methods_and_checks": ["Plane-wave PAW DFT. rev-vdW-DF2 made the structures and vibrations, from starts that learned potentials proposed, and r²SCAN+rVV10, optB88-vdW and RPBE are single points on those structures. optB88-vdW is close kin to rev-vdW-DF2, so their agreement shows little. RPBE has no dispersion, so it binds large fragments too weakly, to the slab and to each other. A star marks what is adsorbed. Energies are electronic, with no zero-point energy unless they say so. PET-MAD ran with D3 dispersion. A covered cell keeps its whole layer, and no barrier to getting through that is counted. Against 15 barriers of small molecules on Ru, Rh, Ir and NiAl, derived from measurements (three are those of functionals that match molecular beams, one of them RPBE), the mean absolute error was 0.41 eV (46% of the mean size) in rev-vdW-DF2, 0.50 (55%) in r²SCAN+rVV10, 0.35 (39%) in optB88-vdW and 0.16 (18%) in RPBE. On average rev-vdW-DF2 put the 7 from the gas 0.56 eV (77%) too low, the 5 splittings on the surface 0.29 eV (31%) too low and the 3 recombinations 0.28 eV (22%) too high. In rev-vdW-DF2, 29 differences between them of over 0.2 eV (0.87 on average) were 58% off, and 86% had the right sign. So rev-vdW-DF2 missed our pass mark (0.2 eV and 25%, with differences under 50% off and 85% right in sign). RPBE met it. Trends between faces are barely tested. No measured case had a halogen, a precursor or a large ligand, or was on Mo or a silicide. That check is of clean faces. Among spectators only two values were checked, water's binding among O on Ru and CO's barrier to burning among O on Rh (with 0.44 of a layer, against the measured 0.5), and the mean absolute error was 0.18 eV (20% of the mean size) in rev-vdW-DF2, 0.33 (37%) in r²SCAN+rVV10, 0.18 (21%) in optB88-vdW and 0.27 (30%) in RPBE. These are too few for a pass."], "members": [{"member": "none", "r²SCAN+rVV10": -0.39, "optB88-vdW": -0.16, "RPBE": 0.64}, {"member": "CH2CHCH2*, 4 in the cell, or 2.5 a nm²", "note": "The saddle's mode hardly changes the reacting Si–H distance, so it's mainly another motion, such as a turn, a slide or an approach to the slab. Its own record lists doubts.", "rev-vdW-DF2": -0.16, "r²SCAN+rVV10": -0.14, "optB88-vdW": -0.29, "RPBE": 0.73}, {"member": "PF3*, 7 in the cell, or 4.4 a nm²", "note": "Its own record lists doubts.", "rev-vdW-DF2": -0.18, "r²SCAN+rVV10": -0.31, "optB88-vdW": -0.22, "RPBE": 0.94}, {"member": "F*, 8 in the cell, or 5.1 a nm²", "note": "Its own record lists doubts.", "rev-vdW-DF2": -0.71, "r²SCAN+rVV10": -0.79, "optB88-vdW": -0.74, "RPBE": 0.45}, {"member": "Si*, 12 in the cell, or 7.6 a nm²", "note": "Its own record lists doubts.", "rev-vdW-DF2": -0.3, "r²SCAN+rVV10": -0.33, "optB88-vdW": -0.3, "RPBE": 0.5}, {"member": "Cl*, 14 in the cell, or 8.9 a nm²", "note": "Its own record lists doubts.", "rev-vdW-DF2": 0.33, "r²SCAN+rVV10": 0.35, "optB88-vdW": 0.32, "RPBE": 2.01}]}]}